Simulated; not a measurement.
{"formula": "Nb2AlSb3", "space_group": "P-4m2", "property": "optical response and colour of a metal", "method": {"name": "r²SCAN", "program": "dft", "known_error": "In our tests on 21 metals, its reflectance near 633 nm missed the measured one by 4 percentage points in the median, but by 19 to 28 in copper, TiN and AuAl₂, and in an earlier test by 38 in VN."}, "notes": ["The spectrum is that of independent particles, without local fields or spin–orbit coupling. The free electrons' damping isn't calculated, but taken as 0.1 eV. The transitions between bands are smeared by 0.1 eV, and their lifetimes, which would smooth peaks and dips, are left out.", "A reflectance is a flat surface's at normal incidence, and the colour is that of its mirror reflection in daylight. They and ε are means over polarisations. The film is free-standing and has that mean ε, and the sunlight is AM1.5G. The sphere is far smaller than the wavelength, and a value for a range is a mean over photon energy.", "The lowest plasmon is taken as the first energy at which ε₁ rises through zero with an ε₂ under 2, or under 5 if that zero is sharp. The strongest peak of energy loss can lie far higher. Over 8 eV ε₁ often grazes zero, so the plasmon can be many eV wide, and another zero could have counted. Its energy hasn't been tested against measurement."], "values": {"unscreened_plasma_energy_of_free_electrons_eV": 1.81, "least_unscreened_plasma_energy_over_polarisations_eV": 1.62, "polarisation_of_plasmon_and_onset": "across c", "lowest_plasmon_eV": 17.95, "interband_onset_eV": null, "reflectance_percent": {"450 nm": 49, "550 nm": 48, "633 nm": 47, "650 nm": 47}, "permittivity_at_633_nm": {"ε1": 16, "ε2": 17}, "interband_ε2": {"0.5 eV": 23, "0.75 eV": 23, "1 eV": 14, "1.25 eV": 13, "1.5 eV": 15, "2 eV": 17, "3 eV": 22, "5 eV": 19}, "colour_CIELAB": {"L*": 75, "a*": -1, "b*": -2, "C*": 2}, "sunlight_absorbed_by_an_opaque_piece_percent": 52, "daylight_through_a_10_nm_film_percent": 21, "width_of_hyperbolic_range_eV": 0.0, "absorption_of_a_small_sphere_in_water_um2_per_um3": {"400 to 700 nm": 7.0, "700 to 1350 nm": 2.9}, "mean_interband_ε2_from_800_to_2500_nm": 17}, "structure": {"cell": {"a": 3.834, "c": 8.364}, "sites": [["Nb", "2g", 0, 0.5, 0.2552], ["Al", "1a", 0, 0, 0], ["Sb", "1b", 0.5, 0.5, 0], ["Sb", "2g", 0, 0.5, 0.613]], "relaxed_in": "r²SCAN", "starting_structure": "a calculated one from the Alexandria database"}, "ground_state": {"method": "r²SCAN", "program": "dft", "energy_above_hull_meV_per_atom": 24, "magnetic_order": "none"}, "notes_on_the_results": {"notes": ["The free electrons' plasma energy is 1.81 eV (1.9 across c and 1.6 along c). The plasmon is given for light polarised across c, where the crystal conducts best. That polarisation's ε₁ first rises through zero at 0.34 eV, but with an ε₂ of 27 that is too damped to count as a plasmon. The lowest zero that is sharp, or has little loss, is the plasmon at 17.95 eV.", "Up to 8 eV, the mean ε₂ of the transitions between bands has a local peak of 24 at 3.5 eV. For light polarised across c, the ε₂ of the transitions between bands is already over 1 at 0.3 eV, the lowest energy that is looked at, so no onset is given. A clear window, in which it stays under 1 just above the plasmon, is looked for only where the plasmon lies under 5 eV.", "The absorption of a small sphere of it in water has no strong, clear peak between 0.5 and 5 eV, but rises to 29 μm² per μm³ by 5 eV. The sphere's plasmon needs ε₁ near −3.5 and a small ε₂.", "From 4.19 eV to 4.64 eV, ε₁ is negative for one polarisation and positive for another. But to count as hyperbolic it has to be larger in size than ε₂ in both, and no such range is 0.05 eV wide. Within that stretch it comes nearest at 4.28 eV, where ε is −1.4 + 20i across c and 2.4 + 18i along c."]}, "run_times": {"this_property": ["r²SCAN single point with independent-particle optics (6 atoms, 486 k-points, 84 bands, k·p interpolation between the k-points): 55 s on 4 vCPUs (AMD EPYC)."]}}